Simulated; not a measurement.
{"title": "the first reaction of F₂ near the Ge–Si back bond of (*Si)₂GeF₂, on Si₀.₅Ge₀.₅(100)-(2×1), with one F on each dimer atom (after 1 F₂), at site 3", "sort": "an etchant's first reaction at a bond", "process": "chemical etching, by neutral molecules or atoms in a vacuum, with no ions, light or solvent", "equation": "the surface + F₂(g) → F (on a further Ge44 and a further Ge52) + F (on its neighbour Si47), with the surface's Ge44–Ge52 parted", "notation": "A star marks an atom that is bound to the rest of the solid, a dot a dangling bond, and (g) one molecule or atom in the gas.", "surface": "Si₀.₅Ge₀.₅(100)-(2×1), with one F on each dimer atom. It was made from the H-ended face, with F in place of each H. The surface had already been through (*Si)₂(*SiF)GeF + F₂(g) → (*Si)₂GeF₂ + *SiF₂. Each earlier step gave the lowest such product that a search found, whatever its barrier.", "molecules": ["F₂, fluorine"], "method": {"slab": "The slab was cut from the bulk crystal, with 7 atomic layers and an H-capped back. The lowest 2 layers and their H are held. For this record DFT relaxed all but the 32 held atoms of the slab's 82 (Ge₂₈Si₂₈H₁₆F₁₀), in a periodic cell of 11.07 by 11.07 Å at 90° (1.22 nm²) that is 25 Å high.", "dft": "Plane-wave PAW DFT, with a cutoff of 570 eV (around which the plane waves fade out), a 2×2 mesh of k-points shifted from Γ by 0.5 and 0.5 of a step, Gaussian smearing of 0.01 eV and a dipole correction. Each gas is one molecule in a box, at the same cutoff. Structures were converged on r²SCAN+rVV10's own forces, to 0.03 eV/Å unless a doubt says otherwise, by our optimiser, in which a learned potential only chooses the next point. Each energy is then a single point with a search for lower electronic states, magnetic ones included. The values in HSE06-D3(BJ), rev-vdW-DF2 and RPBE are such single points on r²SCAN+rVV10's structures, and not those methods' own minima or saddles. RPBE has no dispersion term, so can put a state that dispersion binds, as it does a large adsorbed molecule, far too high.", "search": "Paths were searched with the potential PET-MAD (PET-MAD-S 1.6, learned from r²SCAN without spin), with D3(BJ) added. From 5 choices of reacting atoms it relaxed 135 poses with the bonds half made, tried to climb from 23 of them to saddles, and drove the bonds from 10 other starts, and found 11 paths, repeats included. The choices were of these sorts: end on; side on. 3 of the lowest paths were then tried in DFT. The record gives one that runs downhill from the gas if there is one, and otherwise the lowest, preferring those without side reactions. Each saddle has a negative curvature in DFT, and was followed down on both sides. A lower path, or another reaction altogether, may exist. Any barrier between the gas and the path's start wasn't searched for in DFT. Beside those counts, a second search from 40 new starts, with another learned potential, offered DFT no further path. Paths that begin after some other reaction were refused.", "zero_point_terms": "They are harmonic, from the vibrations of 9 atoms at and around the reacting bonds, with all the others held.", "warnings": "The optimiser's points go through the program's interface for dynamics, which can warn of a trajectory's energy whenever the search jumps to an unrelated structure. A real change of electronic state at a given structure shows against its single point, and is then listed as a doubt."}, "known_errors": ["Where 17 saddles from the same search were set against experiments, mostly for small molecules on silicon and metals, r²SCAN+rVV10's energy from the gas was off by 0.38 eV on average (70% of their mean size), and too low in 16. Against seven measured activation energies of eliminations from silanes, halodisilanes and germanes in the gas, r²SCAN+rVV10 with zero-point terms was off by 0.18 eV on average (8%), and missed our mark on the changes between like reactions (0.28 eV off, or about 100% of their mean size). On those molecules ωB97M-V (7%) and CCSD(T) (5%) met our marks. The highest step of one atom's removal didn't predict the measured activation energies of eight whole etches of Si and SiO₂, and missed our mark. Three of those, all by halogens or their atoms, had a stage for which no path to a stable product was found, and the other five were off by 0.8 eV on average (about 80%).", "In a random 44 steps with a whole barrier, a harder search from another seed moved that by a mean 0.04 eV (3%), and lowered no highest saddle by over 0.05 eV, but in two it found only a barrier 0.3 or 0.5 eV (5 or 48%) higher. Of eight with a partial or stray path, it lowered one by 1.05 eV (75% of those barriers' mean). Of 11 with no barrier, it gave a saddle in one. ", "Energies are electronic ones, extrapolated to no smearing, with no zero-point, thermal or entropy terms and no spin–orbit coupling. They hold for this slab and coverage, and the slab's size wasn't varied for this case.", "A surface that earlier steps prepared may not be in its lowest form. ", "Only this bond was searched, so the etchant may react more easily at another. "], "doubts": ["The alloy is one random arrangement, with each layer half Ge and every dimer Si–Ge, whereas Ge gathers at a real face.", "Some of these results are doubtful; see the notes after them."], "reacting_bonds": {"mechanism_searched": "A search for the cleavage of just this bond found no path from the whole etchant and surface. So this one asked only for one F–F bond's parting beside it, and the equation tells what followed.", "how_the_search_began": "end on", "bonds_to_break": ["F83–F84"], "pairs_that_the_search_drew_together": ["Ge50–F83"]}, "outcome": "One saddle was found on the path.", "values": [{"quantity": "barrier", "definition": "The energy of the saddle less that of the path's start.", "eV": {"r²SCAN+rVV10": 0.04, "HSE06-D3(BJ)": 0.07, "rev-vdW-DF2": 0.04, "RPBE": 0.09}, "agreement": "The slab's 3 methods with dispersion span 0.03 eV.", "zero_point_term_to_add_eV": {"r²SCAN+rVV10": -0.01}}, {"quantity": "saddle's energy from the gas", "definition": "The energy of the saddle less that of the reactants apart. It's negative where the saddle lies below the gas's level.", "eV": {"r²SCAN+rVV10": -0.2, "HSE06-D3(BJ)": 0.03, "rev-vdW-DF2": -0.11, "RPBE": 0.27}, "agreement": "The slab's 3 methods with dispersion lie on both sides of zero, and span 0.23 eV, or 115% of r²SCAN+rVV10's value. RPBE, without dispersion, has the opposite sign to r²SCAN+rVV10.", "zero_point_term_to_add_eV": {"r²SCAN+rVV10": 0.01}}, {"quantity": "reverse barrier", "definition": "The energy of the saddle less that of the path's end.", "eV": {"r²SCAN+rVV10": 5.21, "HSE06-D3(BJ)": 5.05, "rev-vdW-DF2": 5.09, "RPBE": 4.75}, "agreement": "The slab's 3 methods with dispersion span 0.16 eV, or 3% of r²SCAN+rVV10's value.", "zero_point_term_to_add_eV": {"r²SCAN+rVV10": -0.03}}, {"quantity": "largest rise", "definition": "Each method's own largest rise from one state to a later one, between the reactants and the products, among the states that it calculated. In r²SCAN+rVV10 it's from the path's start to the saddle.", "eV": {"r²SCAN+rVV10": 0.04, "HSE06-D3(BJ)": 0.07, "rev-vdW-DF2": 0.04, "RPBE": 0.27}, "agreement": "The slab's 3 methods with dispersion span 0.03 eV.", "zero_point_term_to_add_eV": {"r²SCAN+rVV10": -0.01}}, {"quantity": "adsorption energy", "definition": "The energy of the path's start less that of the reactants apart. It's negative where the gas binds, before it reacts. Only places near the reacting sites were searched.", "eV": {"r²SCAN+rVV10": -0.24, "HSE06-D3(BJ)": -0.04, "rev-vdW-DF2": -0.15, "RPBE": 0.18}, "agreement": "The slab's 3 methods with dispersion agree on the sign, and span 0.20 eV, or 83% of r²SCAN+rVV10's value. RPBE, without dispersion, has the opposite sign to r²SCAN+rVV10.", "zero_point_term_to_add_eV": {"r²SCAN+rVV10": 0.03}}, {"quantity": "reaction energy", "definition": "The energy of the path's end less that of the reactants apart. It's negative where the step releases energy. The product is the minimum in which this path ends, and may not be the lowest.", "eV": {"r²SCAN+rVV10": -5.41, "HSE06-D3(BJ)": -5.03, "rev-vdW-DF2": -5.2, "RPBE": -4.48}, "agreement": "The slab's 3 methods with dispersion agree on the sign, and span 0.38 eV, or 7% of r²SCAN+rVV10's value. RPBE, without dispersion, has the same sign as r²SCAN+rVV10.", "zero_point_term_to_add_eV": {"r²SCAN+rVV10": 0.04}}], "rate_constants": {"about": "log₁₀ of rates in s⁻¹ over one saddle at one site, by harmonic transition-state theory. Each takes its method's energies, and r²SCAN+rVV10's quantum vibrations of the atoms that the zero-point terms cover, with those under 50 cm⁻¹ raised to that. The spread is that of the methods with dispersion. It isn't the whole error, since tunnelling, other paths, anharmonic motion and the other atoms' entropy are left out. None is given where a barrier is too low for the theory, or from a molecule that the method binds by under 3kT. They haven't been checked against measurements, and aren't rates of growth or etching.", "tables": [{"of": "From the gas over the saddle. It's for a free site and an ideal gas at 1 Torr, and holds while adsorbed molecules mostly desorb again. None is given where they would mostly fill the site.", "rates": [{"celsius": 25, "log10_per_second": {"r²SCAN+rVV10": null, "HSE06-D3(BJ)": 2.0, "rev-vdW-DF2": 4.3, "RPBE": -2.2}}, {"celsius": 250, "log10_per_second": {"r²SCAN+rVV10": 4.7, "HSE06-D3(BJ)": 2.5, "rev-vdW-DF2": 3.8, "RPBE": 0.1}, "spread_in_decades": 2.2}, {"celsius": 600, "log10_per_second": {"r²SCAN+rVV10": 4.2, "HSE06-D3(BJ)": 2.9, "rev-vdW-DF2": 3.7, "RPBE": 1.5}, "spread_in_decades": 1.3}]}, {"of": "Backwards from the path's end over the saddle.", "rates": [{"celsius": 25, "log10_per_second": {"r²SCAN+rVV10": -74.4, "HSE06-D3(BJ)": -71.7, "rev-vdW-DF2": -72.3, "RPBE": -66.6}, "spread_in_decades": 2.7}, {"celsius": 250, "log10_per_second": {"r²SCAN+rVV10": -36.5, "HSE06-D3(BJ)": -35.0, "rev-vdW-DF2": -35.3, "RPBE": -32.1}, "spread_in_decades": 1.5}, {"celsius": 600, "log10_per_second": {"r²SCAN+rVV10": -16.4, "HSE06-D3(BJ)": -15.5, "rev-vdW-DF2": -15.7, "RPBE": -13.7}, "spread_in_decades": 0.9}]}]}, "notes": ["In the potential, 9 of the 11 paths that were found reached the product with no saddle."], "states": {"about": "All of these are r²SCAN+rVV10's, unless a key names another method. An atom's number is its place in the cell, and a bonded neighbour is any atom within about 1.3 times the sum of the covalent radii, which at a saddle can be a mere contact. Energies count from the surface before the step, with any arriving gas far away. An imaginary wavenumber is from DFT's curvature along a direction that the optimiser's model gave, so its size is a lower limit. Bader's charges are left out where their basins were doubtful, and on a slab with covalent bonds between like atoms, where their signs can mislead. Löwdin's are on another scale, and are too positive by the electrons that their orbitals miss, as their mean shows. A slab's gap and edges are those of the whole thin slab at its k-points, surface states and underside included, so they aren't the material's own. Those points omit Γ, so they can overstate even the slab's gap, and serve only to compare states. Where a molecule has no bound empty level, its LUMO is a state of its box. The dipole is the whole cell's, and is positive where its positive end is on top.", "in_order": [{"state": "the surface before the step", "is": "a minimum", "bonded_neighbours_Å": {"Ge50": "F81 1.72, F74 1.77, Si47 2.39, Si42 2.40"}, "loewdin_charges_e": {"Ge50": 1.04, "mean of all atoms": 0.04}, "gap_eV": {"r²SCAN+rVV10": 1.4, "HSE06-D3(BJ)": 1.83}, "band_edges_from_the_vacuum_eV": {"r²SCAN+rVV10": {"highest_filled": -7.02, "lowest_empty": -5.62}, "HSE06-D3(BJ)": {"highest_filled": -7.37, "lowest_empty": -5.55}}, "dipole_e_Å": -1.4}, {"state": "the arriving gas", "is": "a molecule of F₂", "lengths_Å": {"F83–F84": 1.4}, "bonded_neighbours_Å": {"F83": "F84 1.40", "F84": "F83 1.40"}, "loewdin_charges_e": {"F83": 0.02, "F84": 0.02, "mean of all atoms": 0.02}, "homo_lumo_gap_eV": {"r²SCAN+rVV10": 4.73, "HSE06-D3(BJ)": 7.19}}, {"state": "the path's start", "is": "a minimum", "energy_eV": -0.24, "lengths_Å": {"F83–F84": 1.41, "Ge50–F83": 3.04}, "bonded_neighbours_Å": {"Ge50": "F81 1.72, F74 1.77, Si42 2.39, Si47 2.40", "F83": "F84 1.41", "F84": "F83 1.41"}, "loewdin_charges_e": {"Ge50": 1.03, "F83": 0.01, "F84": 0.01, "mean of all atoms": 0.04}, "gap_eV": {"r²SCAN+rVV10": 1.19, "HSE06-D3(BJ)": 1.83}, "dipole_e_Å": -1.39}, {"state": "the saddle", "is": "a saddle", "energy_eV": -0.2, "lengths_Å": {"F83–F84": 1.41, "Ge50–F83": 3.07}, "imaginary_wavenumber_per_cm": 86, "bonded_neighbours_Å": {"Ge50": "F81 1.72, F74 1.77, Si42 2.39, Si47 2.40", "F83": "F84 1.41", "F84": "F83 1.41"}, "loewdin_charges_e": {"Ge50": 1.03, "F83": 0.03, "F84": 0.0, "mean of all atoms": 0.04}, "gap_eV": {"r²SCAN+rVV10": 0.73, "HSE06-D3(BJ)": 1.8}, "dipole_e_Å": -1.38}, {"state": "the path's end", "is": "a minimum", "energy_eV": -5.41, "lengths_Å": {"F83–F84": 2.64, "Ge50–F83": 2.96}, "bonded_neighbours_Å": {"Ge50": "F81 1.73, F74 1.77, Si42 2.38, Si47 2.39", "F83": "Si47 1.67", "F84": "Ge52 1.86, Ge44 1.99"}, "loewdin_charges_e": {"Ge50": 1.0, "F83": -0.5, "F84": -0.4, "mean of all atoms": 0.04}, "gap_eV": {"r²SCAN+rVV10": 1.34, "HSE06-D3(BJ)": 1.72}, "dipole_e_Å": -1.38, "other_bonds_since_the_reactants": "Ge44–F84, Si47–F83 and Ge52–F84 formed, and Ge44–Ge52 parted"}]}, "structures": {"about": "Positions in Å of the reacting groups and the atoms that hold them, with the vacuum along +z. The minima and saddles are r²SCAN+rVV10's. The slab is periodic in its plane, so two bonded atoms may be printed a cell apart.", "the path's start": "Si42 6.91 6.82 13.80; Ge44 6.84 12.47 13.97; Si47 9.79 9.71 13.94; Ge50 8.15 8.40 15.09; Ge52 7.76 14.41 15.12; F74 6.86 9.58 15.35; F81 8.45 7.91 16.72; F83 8.63 10.38 17.35; F84 8.50 11.76 17.12", "the saddle": "Si42 6.90 6.81 13.78; Ge44 6.85 12.47 14.00; Si47 9.79 9.70 13.95; Ge50 8.15 8.38 15.08; Ge52 7.76 14.44 15.13; F74 6.85 9.54 15.39; F81 8.49 7.82 16.68; F83 8.65 10.43 17.31; F84 8.41 11.62 16.58", "the path's end": "Si42 6.90 6.86 13.70; Ge44 6.65 12.25 13.75; Si47 9.60 10.05 14.47; Ge50 8.06 8.34 15.15; Ge52 7.89 15.01 15.47; F74 6.66 9.35 15.53; F81 8.28 7.51 16.65; F83 8.94 11.14 15.54; F84 7.35 13.24 15.32"}, "notes_on_the_results": {"doubts": ["By the path's end, Ge44–Ge52 parted too. The search didn't ask for that, and the energies include it.", "At the saddle none of the step's own bonds is clearly forming or breaking: each is either well beyond a bond's length or little changed by the unstable mode, in which F84 moves most. So it's either a very loose saddle or that of another motion on the way, such as a group's turning. Values that rest on it are this path's, and a better path may lie lower."]}, "run_times": ["r²SCAN+rVV10 relaxation, with the learned potential PET-MAD choosing the steps, 10 runs (80 to 84 atoms): 42 to 174 s each on 16 vCPUs (AMD EPYC, Intel Xeon).", "r²SCAN+rVV10 single point, with a search for lower electronic states, 13 runs (80 to 84 atoms): 64 to 169 s each on 16 vCPUs (AMD EPYC, Intel Xeon).", "search for the lowest product with the learned potential PET-MAD and D3(BJ), 2 runs (82 to 84 atoms): 144 to 257 s each on 16 vCPUs (AMD EPYC).", "r²SCAN+rVV10 relaxation of a molecule in the DFT code, with the learned potential PET-MAD choosing the steps (2 atoms): 16 s on 8 vCPUs (AMD EPYC).", "r²SCAN+rVV10 single point of a molecule in the DFT code, with a search for lower electronic states (2 atoms): 18 s on 8 vCPUs (AMD EPYC).", "relaxations with the learned potential PET-MAD and D3(BJ) (82 atoms): 176 s on 8 vCPUs (Intel Xeon).", "search for the step's paths with the learned potential PET-MAD and D3(BJ), 2 runs (84 atoms): 825 to 3,595 s each on 16 vCPUs (AMD EPYC).", "starts for a second search with the learned potential PET-MAD and D3(BJ), 2 runs (84 atoms): 158 to 290 s each on 8 vCPUs (Intel Xeon).", "searches for saddles and their ends with a learned potential, and not DFT, 2 runs (84 atoms): 107 to 115 s each on one shared H100.", "rev-vdW-DF2 single point of a molecule in the DFT code, with a search for lower electronic states (2 atoms): 8 s on 8 vCPUs (AMD EPYC).", "RPBE single point of a molecule in the DFT code, with a search for lower electronic states (2 atoms): 5 s on 8 vCPUs (AMD EPYC).", "HSE06-D3(BJ) single point of a molecule in the DFT code, with a search for lower electronic states (2 atoms): 14 s on 8 vCPUs (AMD EPYC).", "ωB97M-V single point of a molecule in the DFT code, with a search for lower electronic states (2 atoms): 33 s on 8 vCPUs (AMD EPYC).", "rev-vdW-DF2 single point, with a search for lower electronic states, 3 runs (82 to 84 atoms): 64 to 96 s each on 16 vCPUs (AMD EPYC).", "RPBE single point, with a search for lower electronic states, 3 runs (82 to 84 atoms): 52 to 81 s each on 16 vCPUs (AMD EPYC, Intel Xeon).", "HSE06-D3(BJ) single point, with a search for lower electronic states, 2 runs (82 to 84 atoms): 19 s each on one H200.", "ωB97M-V single point, with a search for lower electronic states, 2 runs (82 to 84 atoms): 52 to 55 s each on one H200.", "r²SCAN+rVV10 force constants by finite differences in the DFT code, 6 runs (82 to 84 atoms): 1,221 to 1,634 s each on 16 vCPUs (AMD EPYC 9755, Intel Xeon 6975P-C).", "r²SCAN+rVV10 force constants by finite differences in the DFT code (2 atoms): 20 s on 8 vCPUs (AMD EPYC).", "r²SCAN+rVV10 search for saddles and their ends in the DFT code, with the learned potential PET-MAD choosing the steps (84 atoms): 1,223 s on 16 vCPUs (AMD EPYC).", "rev-vdW-DF2 single points on 3 structures in the DFT code, with a search for lower electronic states (84 atoms): 351 s on 16 vCPUs (Intel Xeon).", "RPBE single points on 3 structures in the DFT code, with a search for lower electronic states (84 atoms): 640 s on 16 vCPUs (Intel Xeon).", "HSE06-D3(BJ) single points on 3 structures in the DFT code, with a search for lower electronic states (84 atoms): 60 s on one H200.", "search for open lines to the bond with the learned potential PET-MAD and D3(BJ) (84 atoms): 754 s on 16 vCPUs (AMD EPYC).", "search for an intact product with the learned potential PET-MAD and D3(BJ) (84 atoms): 326 s on 16 vCPUs (AMD EPYC).", "HSE06-D3(BJ) single point, with a search for lower electronic states (84 atoms): 721 s on 16 vCPUs (Intel Xeon).", "ωB97M-V single point, with a search for lower electronic states (84 atoms): 2,267 s on 16 vCPUs (AMD EPYC)."]}